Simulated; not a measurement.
{"formula": "CoFe2Se4", "space_group": "Cm", "property": "band gap", "method": {"name": "HSE06, without phonons or spin–orbit coupling", "program": "dft", "known_error": "In our tests HSE06 left no gap in two magnets that are measured to have one of about 1 eV or more."}, "notes": ["The calculation keeps the crystal's symmetry, so it could miss a gap that needs orbitals or charges to order, or atoms to pair.", "The remaining notes are on the crystal's structure and ground state.", "Without a U, r²SCAN can turn an insulating sulfide or selenide with moments into a metal, as r²SCAN did GaV₄S₈ in our tests, though most such metals had no gap in HSE06 either.", "r²SCAN can give a metal moments that are too large, or that the real one lacks, and can choose the wrong order."], "values": {"band_gap_eV": 0.0}, "structure": {"cell": {"a": 12.891, "b": 3.554, "c": 6.132, "beta": 116.54}, "sites": [["Co", "2a", 0, 0, 0], ["Fe", "2a", 0.2583, 0, 0.2977], ["Fe", "2a", 0.5161, 0, 0.6043], ["Se", "2a", 0.1447, 0, 0.851], ["Se", "2a", 0.3739, 0, 0.7561], ["Se", "2a", 0.6198, 0, 0.3131], ["Se", "2a", 0.8973, 0, 0.2706]], "relaxed_in": "r²SCAN", "starting_structure": "a calculated one from the Alexandria database"}, "ground_state": {"method": "r²SCAN", "program": "dft", "energy_above_hull_meV_per_atom": 91, "band_gap_eV": 0.0, "magnetic_order": "ferrimagnetic"}, "notes_on_the_results": {"notes": ["It isn't counted as a half-metal in HSE06: the minority spin has a gap of 0.51 eV, but the Fermi level lies at or beyond its lower edge."]}, "run_times": {"this_property": ["HSE06 single point with band energies, 2 runs (7 atoms, 135 k-points, bands at 13 k-points, spin-polarised): 2.6 to 3.0 min each on 16 vCPUs (Intel Xeon).", "PBEsol+U single point, 6 runs (7 atoms, 30 k-points, spin-polarised): 11 to 17 s each on 4 vCPUs (Intel Xeon), summing to 85 s.", "PBEsol+U search for the lowest filling of the orbitals (7 atoms, 30 k-points, spin-polarised, light settings): 3.1 min on 4 vCPUs (Intel Xeon).", "Together these used 1.8 vCPU-hours."]}}